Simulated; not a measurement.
{"formula": "ZnSO4", "space_group": "F-43m", "property": "orbital make-up of the electronic states", "method": {"name": "r²SCAN, with Löwdin's projections of the states", "program": "our DFT code", "known_error": "In our tests on 61 crystals, our DFT code and VASP agreed within 0.05 eV on a centre and 1 point on a share nine times in ten, but another choice of orbitals often changes a share by 10 to 60% of itself, and typically moves a centre by 0.1 eV, or by 0.3 for an early metal's d and 0.7 for a metal's p."}, "notes": ["Our DFT code projects the states on free atoms' orbitals, made orthogonal by Löwdin's method, and our own script averages over energy, so counts and shares are approximate.", "A shell's centre is the mean energy of the middle 80% of its filled states, over all its element's atoms, and its marks are the means around their 10% and 90% points. Its count includes its share of the bonds, so a formally empty shell has one too.", "What a shell has below the lowest energy that is counted, as in the 2s bands of N, O and F, is left out, so its count can be short.", "In our tests against measurement (in arXiv:1505.05245 and arXiv:2007.11150), r²SCAN put the d states of Zn and Cd 1.6 to 3.2 eV too high.", "Energies are from the valence-band top, and states are counted down to −12 eV, or −17 for Zn 3d. A shell may have gaps between its marks, so its centre is a mean and needn't be a level. Weight in a distant band can pull a mark far out, and the centre too.", "The shares of the highest filled and the lowest empty state are means over any states that are degenerate with them. Those within 0.3 eV can differ, since a flatter band nearby can outweigh that state.", "The remaining notes are on the crystal's structure and ground state.", "A real form can lie above another if it is made at high pressure or temperature. DFT can also misrank two forms, as r²SCAN puts rutile above anatase, and hcp Co above bcc.", "The gap in r²SCAN is typically 20 to 30% too narrow, by our tests."], "caution": "Some of these results are doubtful; see the notes after them.", "values": {"filled_shells": {"Zn 3d": {"electrons_per_atom": 9.9, "centre_eV": -3.75, "lower_mark_eV": -5.6, "upper_mark_eV": -2.0}, "S 3p": {"electrons_per_atom": 1.2, "centre_eV": -6.05, "lower_mark_eV": -7.5, "upper_mark_eV": -2.6}, "O 2p": {"electrons_per_atom": 5.1, "centre_eV": -2.75, "lower_mark_eV": -7.6, "upper_mark_eV": -0.1}}, "shares_within_0.3_eV_of_the_valence_band_top_percent": {"O 2p": 95, "Zn 3d": 4, "the rest": 1}, "shares_within_0.3_eV_of_the_conduction_band_bottom_percent": {"O 2p": 2, "the rest": 98}, "shares_of_the_highest_filled_state_percent": {"O 2p": 100}, "shares_of_the_lowest_empty_state_percent": {"O 2p": 1, "the rest": 99}}, "structure": {"cell": {"a": 7.789}, "sites": [["Zn", "4a", 0, 0, 0], ["S", "4c", 0.25, 0.25, 0.25], ["O", "16e", 0.1414, 0.1414, 0.1414]], "relaxed_in": "r²SCAN", "starting_structure": "a calculated one from the Materials Project"}, "ground_state": {"method": "r²SCAN", "program": "our DFT code", "energy_above_hull_meV_per_atom": 97, "magnetic_order": "none"}, "notes_on_the_results": {"notes": ["The rest of the states lies in shells that aren't named, such as most elements' outer s, or in no orbital, as between the atoms. At the conduction-band bottom it is so large that the named shells are a poor description. Most metals' empty p shells aren't projected on, so their neighbours' counts and shares take in part of that weight.", "The remaining notes are on the crystal's structure and ground state.", "The crystal lies 97 meV per atom above another structure of this formula, one built by analogy with a form of MgSO₄, in space group Cmcm."]}, "run_times": {"this_property": ["Our DFT code, r²SCAN single point with density of states (6 atoms, 6×6×6 k-mesh, 13×13×13 k-mesh for the density of states): 10 s on 4 vCPUs (AMD EPYC)."]}}